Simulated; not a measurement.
{"formula": "Cs3Y2PuTe6", "space_group": "C2/m", "property": "band gap", "method": {"name": "HSE06, without phonons or spin–orbit coupling", "program": "dft", "known_error": "We have no test on such magnets, and in our tests on four magnetic dioxides of actinides HSE06 missed the measured gap by 0.3 eV on average."}, "notes": ["The least direct gap is taken within one spin.", "HSE06's band edges were sought on its k-mesh, at points where the ground state's bands lie at or near their edges, and where its own levels pointed to a narrower gap. So a place that symmetry doesn't fix is usually taken from those bands, and is only rough.", "HSE06 with spin–orbit coupling isn't set up here for magnets.", "Spin–orbit coupling, which is left out, splits a partly filled f shell, and may change this gap markedly.", "Coordinates of k are in the reciprocal axes of the conventional cell.", "The remaining notes are on the crystal's structure and ground state.", "A partly filled 5f shell has several states in r²SCAN, and a calculation can end in one that is up to 0.1 eV per atom above the lowest, with another gap and another ranking of the magnetic orders.", "r²SCAN+rVV10 can choose the wrong magnetic order, or give one to a crystal that really has none."], "caution": "The crystal's structure or ground state is in some doubt; see the notes after the results.", "structure": {"cell": {"a": 7.891, "b": 13.606, "c": 9.22, "beta": 106.54}, "sites": [["Cs", "2a", 0, 0, 0], ["Cs", "4g", 0, 0.3347, 0], ["Y", "4h", 0, 0.1668, 0.5], ["Pu", "2d", 0, 0.5, 0.5], ["Te", "4i", 0.2251, 0, 0.6917], ["Te", "8j", 0.2335, 0.331, 0.6922]], "relaxed_in": "r²SCAN+rVV10", "starting_structure": "a calculated one from the Alexandria database"}, "values": {"band_gap_eV": 1.73, "gap_type": "indirect", "valence_top_at": "Γ", "conduction_bottom_at": "zone-boundary point k = (0, 1, 0)", "least_direct_gap_eV": 2.1, "least_direct_gap_at": "near k = (0.02, 0, 0.25)", "band_gap_with_spin_orbit_eV": null}, "ground_state": {"method": "r²SCAN+rVV10", "program": "dft", "energy_above_hull_meV_per_atom": 1, "band_gap_eV": 0.75, "band_gap_with_spin_orbit_eV": 0.7, "magnetic_order": "ferromagnetic", "kind_of_order_is_decided_in_this_method": false}, "notes_on_the_results": {"notes": ["Both edges belong to the majority spin.", "The remaining notes are on the crystal's structure and ground state.", "The ground state's moments on plutonium are the spins alone, without the orbital moments that spin–orbit coupling brings. The real moments on plutonium, and their order, may be quite different, or they may vanish.", "The magnetic order is undecided, since the lowest states are too close to rank with confidence.", "The gap depends on the order: in r²SCAN+rVV10 and on the same k-points, another state, with opposed spins and no net moment, has a gap that is 0.15 eV wider."]}, "run_times": {"this_property": ["HSE06 single point with band energies, 2 runs (12 atoms, 18 k-points, bands at 8 k-points, spin-polarised): 10 to 11 min each on 16 vCPUs (Intel Xeon).", "PBEsol+U single point, 2 runs (12 atoms, 8 k-points, spin-polarised): 24 to 54 s each on 4 vCPUs (Intel Xeon).", "PBEsol+U search for the lowest filling of the orbitals (12 atoms, 8 k-points, spin-polarised, light settings): 3.0 min on 4 vCPUs (Intel Xeon).", "Together these used 6.0 vCPU-hours."]}}